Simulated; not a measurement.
{"material": "amorphous SiO₂/largely crystalline HfO₂ with an oxide layer of 50% Ba and 50% Ga", "family": "dipole layers between amorphous silica and largely crystalline hafnia", "design": {"dopant": "Ga", "codopant": "Ba", "share": 50}, "added_cations_1e14_per_cm2": {"Ba": 3.63, "Ga": 3.63}, "method": "Learned potentials made this structure. NEP89 quenched the two films, and PET-MAD relaxed them, and then, with every mass set to 25 u, melted the middle of the stack at 5000 K, held it at 3200 K for 4.5 ps, cooled it to 1400 K in 9 ps and then to 100 K, and relaxed it. r²SCAN at 500 eV (PAW, Γ point, dipole correction) then relaxed it for up to 12 steps, towards 0.12 eV/Å. Atoms tagged 0 stayed where the potentials put them, and those tagged 2 moved as one body. The undoped stacks' and crystalline oxides' values were calculated beforehand in the DFT code, with the same PAW files. A threshold shift is the vacuum step of a blank, which is the same stack with a layer of HfO₂, less this stack's.", "check_against_measurements": "This method missed its check: for six elements, differences between mean shifts were 0.32 V off, where 0.25 was allowed and predicting no change gives 0.44. That supports a large change's direction, and not its size. The other quantities are unchecked. No measured shift was compared for Ba. No measured shift was compared for Ga.", "limits": "There is no silicon channel, gate metal or fixed charge, and the layer was put at the interface by hand. The potentials have no explicit long-range electrostatics. PET-MAD's energies favour large dipoles more than r²SCAN's do, so it probably exaggerates differences between layers. The slab's free faces can set its gap. The melt's height is fixed by an assumed volume for each oxide, which the added thickness mostly repeats.", "note": "This is one small glass. Its step scatters from glass to glass by 0.6 to 1.2 V, depending on the layer, so only the mean of many is a prediction. A state's shares are as the DFT code divides it among the atoms, and another division would give other shares.", "zero_of_the_shifts": "The blank only adds HfO₂ to HfO₂, which should shift nothing, yet its vacuum step lies 0.26 ± 0.05 V from that of the stack with no layer, for an unknown cause. So the zero of these shifts is unsure by about that much, and those from the blank were mostly more negative than the measured ones.", "threshold_shift_of_all_cells_V": {"mean": -0.695, "standard_error": 0.082, "cells": 128, "mean_from_the_stack_with_no_layer": -0.43}, "r2SCAN": {"vacuum_step_hafnia_less_silica_eV": -0.173, "slab_gap_eV": 3.261, "highest_filled_state_shares": {"O": 0.95, "Si": 0.0, "Hf": 0.05, "Ba": 0.0, "Ga": 0.0}, "lowest_empty_state_shares": {"O": 0.55, "Si": 0.02, "Hf": 0.08, "Ba": 0.02, "Ga": 0.33}, "threshold_shift_V": -0.623, "largest_force_left_eV_per_angstrom": 0.084, "dopants": {"Ba": {"effective_coordination_number": 4.9, "oxygen_bond_angstrom": 2.689, "share_of_its_oxygens_on_Si": 0.6, "share_of_its_oxygens_on_Hf": 0.4}, "Ga": {"effective_coordination_number": 3.9, "oxygen_bond_angstrom": 1.848, "share_of_its_oxygens_on_Si": 0.38, "share_of_its_oxygens_on_Hf": 0.54}}, "Si_O_Si_bridges": 42, "oxygens_on_one_Si": 12, "O_O_bonds": 0}, "structure_from_the_learned_potentials": {"cell_angstrom": [10.5, 10.5, 29.0], "elements": "O Si O O Si O O O Si O O O Si Si O O Si O O Si Si Si O O O O O O O Si Si O O Si O Si Si O Si O O O O O O O Si O O Si O Si O Si O Si O O O Si O O O Si O O Si Si O O O O O O Hf O O Hf O Hf O Hf O O Hf O O O O O O Hf O O Hf Hf O O Hf O Hf O O O O O O Hf Hf Hf O Hf O Hf Hf O Hf O O O O Hf O O O Hf Hf O O Hf O O O Hf O O Hf O O O Hf O O O O Ba O Ga O O O O O O Ga O O Ba Ba Ga Ga Ba", "tags": "111010011110011110000000011011011100110100001000111110100110100100001011222122221211212122112121111122112111112221121122112212211222121112221221111111111111111111", "positions_angstrom": [[2.088, 2.943, 11.26], [10.421, 10.327, 11.271], [5.891, 6.058, 9.199], [5.727, 4.44, 7.325], [5.828, 8.563, 10.966], [9.86, 3.636, 5.925], [4.069, 10.345, 7.664], [7.272, 8.036, 10.396], [8.216, 3.9, 16.276], [7.155, 4.05, 9.843], [1.087, 4.868, 12.526], [3.89, 1.062, 5.321], [5.192, 7.603, 6.109], [5.975, 1.275, 10.755], [0.883, 4.643, 9.8], [3.178, 5.878, 9.297], [1.515, 6.031, 9.311], [2.062, 2.992, 5.674], [9.553, 6.292, 6.083], [6.739, 4.906, 8.482], [4.602, 10.347, 6.118], [10.162, 10.208, 6.551], [0.714, 2.523, 7.861], [4.682, 3.587, 5.237], [3.867, 2.398, 7.58], [1.233, 9.415, 11.524], [4.798, 2.182, 11.496], [0.279, 1.008, 5.754], [8.907, 2.316, 9.036], [8.435, 8.631, 9.399], [3.622, 2.554, 5.96], [1.204, 7.115, 10.457], [7.405, 1.904, 11.209], [6.053, 8.217, 13.865], [6.201, 0.14, 6.286], [4.479, 6.776, 8.953], [1.07, 7.816, 11.946], [0.32, 1.143, 10.371], [4.22, 1.172, 8.606], [3.219, 1.026, 9.876], [7.399, 4.626, 5.349], [4.439, 8.884, 5.411], [8.222, 4.952, 7.796], [5.248, 6.187, 5.314], [5.725, 1.406, 9.159], [1.017, 6.368, 7.79], [5.783, 4.693, 5.732], [9.318, 7.638, 8.419], [10.098, 7.637, 12.643], [0.733, 3.951, 11.292], [2.971, 0.914, 12.755], [3.136, 1.697, 11.393], [9.782, 0.042, 12.754], [8.778, 4.847, 6.249], [5.83, 10.193, 11.135], [7.301, 9.563, 6.789], [8.658, 9.953, 6.01], [8.367, 2.777, 17.492], [2.246, 7.496, 12.979], [10.303, 7.266, 7.174], [6.389, 6.852, 14.671], [10.142, 0.188, 8.105], [4.367, 7.405, 7.479], [8.313, 3.015, 10.37], [7.586, 9.566, 8.391], [0.325, 8.695, 6.52], [10.347, 1.604, 8.872], [0.586, 2.57, 6.246], [9.613, 3.486, 11.253], [6.732, 8.081, 6.386], [9.358, 9.475, 10.388], [4.606, 8.02, 10.014], [8.84, 9.467, 21.749], [5.341, 6.744, 21.948], [1.842, 8.218, 23.334], [7.119, 0.069, 20.074], [3.583, 1.822, 23.757], [0.087, 0.382, 22.227], [5.334, 4.215, 21.751], [0.088, 5.631, 22.234], [1.997, 5.379, 18.034], [5.343, 8.218, 23.338], [3.458, 2.836, 19.471], [6.752, 3.747, 15.564], [7.089, 0.38, 22.235], [0.169, 8.242, 19.806], [7.086, 1.82, 23.763], [7.865, 5.595, 16.814], [0.091, 9.513, 23.701], [1.839, 6.744, 21.946], [0.831, 2.908, 18.465], [0.419, 6.734, 18.415], [1.837, 1.494, 21.942], [10.376, 0.67, 16.137], [8.835, 2.967, 23.338], [1.957, 9.311, 19.626], [3.7, 0.135, 20.019], [1.898, 0.268, 18.124], [7.062, 1.509, 18.468], [7.176, 8.047, 19.983], [1.835, 2.966, 23.335], [7.094, 9.514, 23.711], [5.374, 2.476, 17.911], [5.45, 10.397, 18.094], [3.59, 7.074, 23.757], [3.811, 6.451, 16.256], [6.841, 5.37, 20.09], [5.339, 3.906, 19.594], [0.086, 1.185, 18.087], [5.413, 5.402, 15.704], [0.087, 1.819, 23.759], [3.588, 5.631, 22.233], [8.84, 6.744, 21.947], [3.769, 1.238, 18.244], [1.851, 4.154, 19.628], [8.838, 1.497, 21.945], [3.666, 6.647, 18.241], [3.659, 8.117, 19.829], [3.593, 9.516, 23.709], [0.092, 7.072, 23.762], [0.009, 0.25, 19.982], [8.848, 9.212, 19.686], [5.346, 9.465, 21.753], [5.339, 1.493, 21.949], [5.398, 5.201, 17.924], [8.842, 8.218, 23.335], [7.088, 5.629, 22.236], [0.274, 5.462, 20.002], [1.987, 7.963, 18.05], [3.588, 0.38, 22.232], [7.078, 4.262, 23.712], [1.845, 9.465, 21.748], [3.915, 0.769, 16.178], [5.335, 2.968, 23.337], [7.026, 0.498, 15.95], [8.843, 7.594, 18.107], [5.431, 9.123, 19.717], [8.829, 4.217, 21.754], [7.092, 7.07, 23.763], [1.835, 4.215, 21.752], [7.031, 6.525, 18.576], [0.08, 4.262, 23.708], [3.584, 4.265, 23.709], [9.056, 8.696, 15.306], [0.116, 6.534, 16.422], [5.368, 2.074, 14.202], [5.005, 9.109, 14.754], [5.399, 10.143, 16.209], [8.712, 0.012, 18.06], [4.355, 4.43, 14.389], [7.287, 9.128, 13.394], [5.515, 7.757, 18.086], [5.402, 7.836, 12.383], [6.862, 2.694, 19.952], [8.742, 10.38, 16.108], [3.651, 5.368, 20.026], [9.505, 4.001, 15.4], [1.339, 4.8, 15.11], [2.127, 9.818, 14.502], [8.938, 7.071, 16.214], [9.062, 8.93, 13.36], [3.688, 5.585, 12.192]]}, "structure_after_r2SCAN": {"cell_angstrom": [10.5, 10.5, 29.0], "elements": "O Si O O Si O O O Si O O O Si Si O O Si O O Si Si Si O O O O O O O Si Si O O Si O Si Si O Si O O O O O O O Si O O Si O Si O Si O Si O O O Si O O O Si O O Si Si O O O O O O Hf O O Hf O Hf O Hf O O Hf O O O O O O Hf O O Hf Hf O O Hf O Hf O O O O O O Hf Hf Hf O Hf O Hf Hf O Hf O O O O Hf O O O Hf Hf O O Hf O O O Hf O O Hf O O O Hf O O O O Ba O Ga O O O O O O Ga O O Ba Ba Ga Ga Ba", "tags": "111010011110011110000000011011011100110100001000111110100110100100001011222122221211212122112121111122112111112221121122112212211222121112221221111111111111111111", "positions_angstrom": [[2.117, 2.953, 11.277], [10.5, 10.347, 11.216], [5.896, 6.062, 9.19], [5.727, 4.44, 7.325], [5.85, 8.582, 10.939], [9.86, 3.636, 5.925], [4.069, 10.345, 7.664], [7.286, 8.034, 10.374], [8.575, 4.091, 16.062], [7.178, 4.06, 9.842], [1.158, 4.944, 12.471], [3.89, 1.062, 5.321], [5.192, 7.603, 6.109], [5.992, 1.29, 10.702], [0.899, 4.62, 9.775], [3.199, 5.841, 9.256], [1.538, 6.006, 9.296], [2.062, 2.992, 5.674], [9.553, 6.292, 6.083], [6.739, 4.906, 8.482], [4.602, 10.347, 6.118], [10.162, 10.208, 6.551], [0.714, 2.523, 7.861], [4.682, 3.587, 5.237], [3.867, 2.398, 7.58], [1.304, 9.422, 11.399], [4.829, 2.217, 11.433], [0.279, 1.008, 5.754], [8.905, 2.306, 9.04], [8.454, 8.647, 9.399], [3.622, 2.554, 5.96], [1.28, 7.098, 10.435], [7.418, 1.913, 11.197], [6.241, 8.306, 13.772], [6.201, 0.14, 6.286], [4.479, 6.776, 8.953], [1.154, 7.848, 11.901], [0.378, 1.173, 10.338], [4.22, 1.172, 8.606], [3.233, 1.039, 9.874], [7.399, 4.626, 5.349], [4.439, 8.884, 5.411], [8.222, 4.952, 7.796], [5.248, 6.187, 5.314], [5.743, 1.425, 9.11], [1.017, 6.368, 7.79], [5.783, 4.693, 5.732], [9.318, 7.638, 8.419], [10.176, 7.674, 12.564], [0.773, 3.972, 11.294], [3.043, 0.917, 12.736], [3.177, 1.718, 11.392], [9.9, 0.12, 12.69], [8.778, 4.847, 6.249], [5.827, 10.21, 11.061], [7.301, 9.563, 6.789], [8.658, 9.953, 6.01], [8.783, 2.946, 17.253], [2.338, 7.562, 12.931], [10.303, 7.266, 7.174], [6.699, 6.957, 14.535], [10.142, 0.188, 8.105], [4.367, 7.405, 7.479], [8.34, 3.027, 10.373], [7.586, 9.566, 8.391], [0.325, 8.695, 6.52], [10.347, 1.604, 8.872], [0.586, 2.57, 6.246], [9.641, 3.499, 11.248], [6.732, 8.081, 6.386], [9.376, 9.509, 10.374], [4.608, 8.006, 10.023], [9.209, 9.725, 21.487], [5.709, 7.002, 21.686], [2.21, 8.476, 23.072], [7.481, 0.309, 19.824], [3.951, 2.081, 23.496], [0.456, 0.64, 21.966], [5.702, 4.473, 21.49], [0.456, 5.889, 21.973], [2.351, 5.618, 17.78], [5.712, 8.476, 23.076], [3.826, 3.088, 19.242], [7.1, 3.928, 15.386], [7.457, 0.638, 21.973], [0.537, 8.491, 19.55], [7.455, 2.078, 23.501], [8.294, 5.74, 16.656], [0.459, 9.772, 23.439], [2.207, 7.002, 21.684], [1.282, 3.121, 18.133], [0.781, 6.981, 18.17], [2.206, 1.752, 21.68], [10.737, 0.792, 15.904], [9.203, 3.225, 23.077], [2.316, 9.557, 19.372], [4.048, 0.387, 19.765], [2.254, 0.484, 17.844], [7.413, 1.74, 18.231], [7.534, 8.285, 19.725], [2.204, 3.224, 23.073], [7.462, 9.772, 23.449], [5.732, 2.715, 17.676], [5.793, 10.65, 17.884], [3.959, 7.332, 23.496], [4.134, 6.648, 16.014], [7.194, 5.623, 19.83], [5.707, 4.138, 19.358], [0.444, 1.416, 17.828], [5.692, 5.515, 15.519], [0.456, 2.077, 23.497], [3.957, 5.889, 21.971], [9.208, 7.003, 21.685], [4.101, 1.493, 18.012], [2.22, 4.397, 19.37], [9.206, 1.755, 21.684], [4.018, 6.893, 18.002], [4.012, 8.364, 19.581], [3.961, 9.774, 23.447], [0.46, 7.33, 23.5], [0.374, 0.51, 19.711], [9.204, 9.438, 19.444], [5.714, 9.723, 21.491], [5.707, 1.751, 21.687], [5.75, 5.433, 17.68], [9.21, 8.476, 23.074], [7.456, 5.888, 21.974], [0.638, 5.697, 19.737], [2.353, 8.21, 17.786], [3.956, 0.638, 21.97], [7.447, 4.52, 23.45], [2.213, 9.723, 21.486], [4.273, 0.997, 15.96], [5.703, 3.226, 23.075], [7.353, 0.696, 15.722], [9.213, 7.8, 17.879], [5.79, 9.357, 19.477], [9.198, 4.475, 21.492], [7.461, 7.328, 23.501], [2.204, 4.473, 21.49], [7.384, 6.765, 18.325], [0.449, 4.52, 23.447], [3.952, 4.523, 23.448], [9.215, 8.854, 15.151], [0.508, 6.792, 16.162], [5.74, 2.225, 14.024], [5.255, 9.201, 14.709], [5.737, 10.341, 16.036], [9.057, 0.228, 17.821], [4.611, 4.507, 14.253], [7.41, 9.219, 13.175], [5.863, 8.004, 17.831], [5.458, 7.882, 12.372], [7.246, 2.949, 19.694], [9.067, 10.578, 15.901], [4.0, 5.62, 19.762], [9.833, 4.186, 15.143], [1.681, 4.856, 15.066], [2.394, 9.829, 14.577], [9.296, 7.22, 16.0], [9.181, 9.011, 13.247], [3.742, 5.657, 12.131]]}, "run_times": ["melt and quench of 2 cells with the learned potential PET-MAD, 64 runs (162 atoms): 2,363 to 5,085 s each on 4 vCPUs (AMD EPYC, Intel Xeon).", "r²SCAN relaxation, 128 runs (162 atoms): 105 to 721 s each on 16 vCPUs (AMD EPYC, Intel Xeon).", "HSE06 single point, 4 runs (162 atoms): 420 to 1,134 s each on 16 vCPUs (AMD EPYC, Intel Xeon)."]}